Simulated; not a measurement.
{"formula": "Al2SiO4(OH)2", "space_group": "Pnma", "property": "relaxed structure and ground state", "method": {"name": "B3LYP", "program": "dft", "in_general": "The crystal is relaxed with density functional theory in a plane-wave PAW code, using B3LYP, a hybrid functional that was fitted to molecules, with a fifth of exact exchange, with spin. DFT starts from a learned potential's guess (PET-MAD or PET-OMat) where that lies near the starting structure, and from the starting structure too where the guess goes far. A few collinear magnetic orders are tried wherever a moment survives, and the relaxation keeps the starting symmetry unless such an order lowers it. All this is at 0 K, for perfectly ordered crystals, without zero-point energy, spin–orbit coupling, a Hubbard U or long-range dispersion forces. Here r²SCAN relaxes each crystal first and searches its magnetic orders. B3LYP then relaxes it again on a coarser k-mesh, and its energy is corrected to the usual mesh by the change that r²SCAN shows between the two. In HSE06, where we tested it, that leaves an error of about 2 meV per atom in an insulator, and up to 20 in a metal. Where both functionals give a crystal no moments and a gap of over 0.15 eV, and r²SCAN shows that the coarser mesh displaces its structure, that is corrected in the same way.", "caveats": ["The real crystal has each H in one of two places at random. This is an ordered model of it."]}, "structure": {"cell": {"a": 9.002, "b": 8.613, "c": 4.703}, "sites": [["Al", "8d", 0.1304, 0.0808, 0.0951], ["H", "8d", 0.2227, 0.1341, 0.5481], ["Si", "4c", 0.4398, 0.25, 0.896], ["O", "4c", 0.0318, 0.25, 0.3008], ["O", "4c", 0.256, 0.25, 0.9344], ["O", "8d", 0.0085, 0.5966, 0.2083], ["O", "8d", 0.2492, 0.5603, 0.9061]], "relaxed_in": "B3LYP", "starting_structure": "a calculated one from the Open Quantum Materials Database", "before_relaxation": {"space_group": "Pnma", "cell": {"a": 8.948, "b": 8.479, "c": 4.662}, "sites": [["Al", "8d", 0.1298, 0.0802, 0.0974], ["H", "8d", 0.2211, 0.1383, 0.5615], ["Si", "4c", 0.4392, 0.25, 0.9004], ["O", "4c", 0.0276, 0.25, 0.2897], ["O", "4c", 0.2531, 0.25, 0.9283], ["O", "8d", 0.0061, 0.5933, 0.2162], ["O", "8d", 0.2482, 0.5652, 0.9115]]}}, "values": {"volume_Å3_per_atom": 8.29, "density_g_per_cm3": 3.28, "formation_energy_eV_per_atom": -2.607, "band_gap_eV": 7.74, "least_direct_gap_eV": 7.75, "magnetic_order": "none"}, "notes_on_the_results": {"notes": ["Relaxed Al₂SiO₄(OH)₂: space group Pnma, 44 atoms in the primitive cell, 8.29 Å³ per atom, 3.28 g/cm³", "Neighbours: Al has 6 O at 1.83 to 1.99 Å [AlO₆ octahedron, angles 84 to 101°]. H has 1 O at 0.96 Å, and faces 1 O at 2.09 Å (O–H···O 152°). Si has 4 O (1 at 1.65 and 3 at 1.66 Å) [SiO₄ tetrahedron, angles 106 to 114°]. O1, O2 and O3 have 1 Si at 1.65 to 1.66 Å and 2 Al at 1.90 to 1.99 Å. O4 has 1 H at 0.96 Å and 2 Al at 1.83 and 1.85 Å (Al–O–Al 142°). The shortest Al–Al distance is 2.87 Å and Al–Si 3.23 Å.", "Formation energy: −2.607 eV per atom, from fcc Al (space group Fm-3m), H₂ molecules, Si (space group Fd-3m) and O₂ molecules.", "Magnetism: no moments.", "r²SCAN had relaxed the crystal to 8.11 Å³ per atom.", "Band gap (B3LYP): 7.74 eV, indirect, from the zone-boundary point k = (0, 0, 0.5) to Γ. The least direct gap is 7.75 eV, at Γ. On this structure r²SCAN's gap is 6.20 eV, and its least direct gap is 6.21 eV. Here k is in the reciprocal axes of the conventional cell."]}, "run_times": {"this_calculation": ["The learned potential PET-MAD, first guess at the structure, which DFT may not use (44 atoms): 22 s on 4 vCPUs (AMD EPYC).", "r²SCAN single point, 2 runs (44 atoms): 6 s (8 k-points) and 16 s (24 k-points, spin-polarised) on 4 vCPUs.", "r²SCAN single point, 2 runs (44 atoms, 108 k-points): 7 to 8 s each on 16 vCPUs (AMD EPYC).", "r²SCAN relaxation (44 atoms, 24 k-points, 6 steps): 9 s on 16 vCPUs (AMD EPYC).", "B3LYP relaxation (44 atoms, 8 k-points, 6 steps): 30 s on 16 vCPUs (AMD EPYC).", "r²SCAN single point with band energies, 2 runs (44 atoms, 24 k-points): 13 s (bands at 52 k-points) and 17 s (bands at 24 k-points) on 16 vCPUs (Intel Xeon).", "B3LYP single point with band energies (44 atoms, 16 k-points, bands at 1 k-point): 23 s on 16 vCPUs (AMD EPYC).", "Together these used 31 vCPU-minutes."]}}